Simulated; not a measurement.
{"material": "amorphous Si₇₅Y₂₅ oxide", "family": "silicate glasses and oxynitrides", "design": {"base": "Si", "second": "Y", "second_percent": 25, "third": null, "third_percent": 0, "fourth": null, "fourth_percent": 0, "nitrogen": 0}, "nominal_atomic_percent": {"O": 65.22, "Si": 26.09, "Y": 8.7}, "method": "One cell of this glass, which learned potentials quenched from the melt and DFT then relaxed. One cell's values scatter about the glass's. Springs kept the hot anions from pairing. So fast a quench leaves more disorder than a real glass has, and the composition may really crystallise or unmix. VASP then calculated the cells in r²SCAN+rVV10 at one k-point, without spin. A cell counts as relaxed if no force is over 0.15 eV/Å. A learned potential proposes how the ions follow a strain or a field, and directions in which it slides are pinned. That can leave one cell's modulus a fifth too high. The moduli are Voigt's averages, an upper bound. Neighbours are counted within 1.32 times the cation's usual distance to its three nearest anions, and their means are over the cations. The mean bond length averages each kind of bond's median. The formation energy is from the elements' crystals and molecules, whose runs had their own cutoff and k-meshes, with no correction. The electrons' responses are plain r²SCAN's. The spectrum is of independent electrons on a finer mesh, with the empty bands raised by HSE06's shift. Tauc's line is fitted where α is 30,000 to 200,000 per cm, and no gap is given where it ends well below the cells' lowest transitions. The index is at 633 nm, from ε∞ in a finite field, with that spectrum's dispersion.", "check_against_measurements": {"summary": "Against measurements on dense films and bulk glasses of oxides and oxynitrides, this method's mean error, and its root-mean-square error in a change, were: density 1% low and 5% (45 cases); Young's modulus 18% low and 21% (29 cases); index 1% high and 3% (34 cases); dielectric constant κ 3% low and 37% (76 cases); Tauc gap 13% low and 23% (31 cases, and 1 with no value). Over amorphous materials of all sorts, they were 1% high and 2% for 50 bond lengths, and 1% high and 13% for 53 coordination numbers. No formation energy or thermal conductivity was compared.", "properties": {"density": {"bar": "met", "least_change_taken_as_resolved": "12%"}, "Young's modulus": {"bar": "missed, with an error in a change of 21% (23% among films), against a bar of 11% and 64% for predicting no change", "least_change_taken_as_resolved": "26%"}, "refractive index": {"bar": "missed, with an error in a change of 4.1% among films, against a bar of 3.5% and 19% for predicting no change", "least_change_taken_as_resolved": "7%"}, "dielectric constant κ": {"bar": "missed, with an error in a change of 37% (45% among films), against a bar of 15% and 90% for predicting no change", "least_change_taken_as_resolved": "57%"}, "Tauc gap": {"bar": "missed, with an error in a change of 23%, against a bar of 9% and 39% for predicting no change", "least_change_taken_as_resolved": "26%"}, "mean bond length": {"bar": "missed, with an error in a change of 2.7% among films, against a bar of 2% and 22% for predicting no change", "least_change_taken_as_resolved": "4%"}, "mean coordination number": {"bar": "missed, with an error in a change of 13% (15% among films), against a bar of 10% and 69% for predicting no change", "least_change_taken_as_resolved": "17%"}}}, "atoms_in_the_cell": {"O": 64, "Si": 26, "Y": 8}, "density_g_per_cm3": 3.011, "youngs_modulus_gpa": 83.15, "mean_coordination": 4.441, "mean_bond_length_angstrom": 1.833, "formation_energy_ev_per_atom": -3.147, "static_dielectric_constant": 6.842, "refractive_index": 1.605, "tauc_gap_ev": 6.413, "bulk_modulus_gpa": 51.168, "shear_modulus_gpa": 33.824, "electronic_dielectric_constant": 2.538, "hse06_gap_between_levels_at_gamma_ev": 5.876, "failures": [], "structure_from_the_learned_potential": {"cubic_cell_side_angstrom": 11.187, "positions_angstrom": {"O": [[5.449, 10.852, 2.343], [0.295, 3.876, 3.357], [8.901, 7.845, 0.25], [10.983, 5.567, 5.275], [0.261, 3.741, 0.806], [9.815, 11.124, 1.302], [10.479, 9.89, 3.595], [10.963, 9.517, 10.283], [2.546, 3.368, 2.175], [1.2, 9.614, 8.209], [6.319, 8.963, 4.084], [4.681, 2.015, 1.402], [2.133, 6.557, 4.435], [4.782, 7.186, 0.337], [4.63, 4.72, 1.457], [5.029, 9.708, 10.632], [9.03, 7.066, 8.917], [8.506, 5.828, 2.202], [6.557, 8.729, 1.388], [6.806, 8.123, 9.917], [3.469, 0.234, 9.409], [8.692, 4.519, 8.697], [1.923, 2.242, 4.944], [8.302, 3.241, 1.892], [10.201, 10.554, 6.172], [4.894, 4.823, 9.928], [4.085, 2.987, 8.188], [0.987, 1.167, 7.24], [8.807, 8.555, 5.137], [8.981, 4.222, 4.297], [4.298, 6.893, 2.94], [3.215, 0.66, 3.276], [3.124, 3.274, 10.848], [7.387, 10.647, 6.0], [1.514, 6.464, 6.977], [0.609, 1.526, 1.982], [5.855, 1.011, 7.765], [7.332, 5.749, 11.008], [6.683, 3.319, 8.469], [0.997, 7.225, 9.712], [1.499, 3.816, 6.953], [4.506, 9.312, 7.582], [5.065, 6.632, 7.769], [2.486, 6.222, 1.136], [11.159, 1.044, 10.323], [11.123, 5.11, 8.676], [2.411, 4.899, 9.058], [3.837, 0.76, 5.858], [6.567, 4.341, 3.693], [7.969, 10.362, 2.903], [8.559, 9.742, 9.127], [2.306, 9.342, 10.619], [5.873, 3.258, 6.112], [3.235, 11.084, 0.868], [9.914, 5.587, 10.919], [0.235, 8.198, 5.406], [6.602, 8.324, 6.59], [9.41, 1.15, 3.664], [10.694, 2.874, 5.678], [4.413, 5.187, 4.959], [8.933, 1.858, 7.765], [4.182, 7.748, 5.475], [4.444, 2.721, 4.094], [8.411, 2.319, 10.264]], "Si": [[7.318, 9.148, 5.359], [9.464, 10.965, 2.85], [3.553, 10.393, 10.593], [8.517, 8.327, 9.913], [0.964, 3.074, 2.114], [8.588, 6.237, 0.627], [3.375, 1.596, 4.598], [6.545, 9.719, 2.662], [1.011, 2.435, 6.265], [3.805, 3.36, 1.169], [4.191, 0.596, 2.009], [3.706, 3.937, 9.461], [4.983, 7.919, 6.872], [8.044, 4.376, 2.946], [8.245, 2.881, 8.817], [1.067, 8.793, 9.617], [4.039, 6.249, 1.459], [0.91, 6.729, 5.478], [5.363, 3.902, 4.685], [3.765, 6.579, 4.437], [5.787, 8.378, 0.024], [10.267, 9.309, 5.121], [10.55, 4.152, 4.61], [5.541, 2.551, 7.565], [1.347, 5.126, 7.844], [9.72, 5.622, 9.281]], "Y": [[0.706, 10.964, 0.623], [9.74, 2.161, 0.708], [8.911, 1.12, 5.696], [1.143, 5.468, 10.965], [6.517, 5.662, 9.037], [10.582, 11.107, 8.626], [6.496, 10.255, 8.103], [2.855, 10.92, 7.446]]}}, "structure_relaxed_by_dft": {"cubic_cell_side_angstrom": 11.079, "positions_angstrom": {"O": [[5.527, 10.561, 2.253], [0.409, 4.043, 3.382], [8.785, 7.88, 0.22], [10.811, 5.632, 5.356], [0.286, 3.678, 0.85], [9.661, 0.05, 1.448], [10.314, 9.878, 3.725], [10.705, 9.215, 10.203], [2.599, 3.173, 2.155], [1.115, 9.64, 8.179], [6.248, 8.655, 4.049], [4.841, 1.96, 1.461], [1.979, 6.553, 4.306], [4.379, 7.061, 0.167], [4.589, 4.675, 1.45], [4.908, 9.619, 10.63], [9.364, 7.323, 8.769], [8.407, 5.834, 2.054], [6.276, 8.243, 1.321], [6.362, 7.987, 9.566], [3.613, 0.197, 9.212], [8.673, 4.796, 8.312], [1.933, 2.125, 4.81], [8.19, 3.204, 1.925], [9.842, 10.471, 6.293], [4.997, 4.712, 9.816], [4.197, 2.832, 8.115], [1.019, 1.218, 7.148], [8.7, 8.321, 5.188], [8.917, 4.348, 4.197], [4.168, 6.897, 2.844], [3.396, 0.542, 3.327], [3.24, 3.107, 10.735], [7.048, 10.076, 6.217], [1.635, 6.464, 6.904], [0.516, 1.563, 2.201], [6.24, 1.052, 7.508], [7.266, 5.774, 10.717], [6.754, 3.397, 8.332], [1.194, 7.182, 9.625], [1.639, 3.817, 6.753], [4.441, 9.145, 7.487], [4.545, 6.399, 7.697], [2.295, 5.975, 1.262], [0.068, 0.917, 10.362], [0.066, 5.09, 8.533], [2.48, 4.734, 8.968], [3.937, 0.875, 5.901], [6.487, 4.487, 3.618], [8.009, 9.622, 2.544], [8.457, 9.836, 9.174], [2.136, 9.46, 10.587], [5.908, 3.315, 6.002], [3.228, 0.04, 0.879], [9.85, 5.634, 10.697], [0.244, 8.252, 5.517], [6.404, 7.635, 6.479], [8.527, 0.773, 3.856], [10.627, 2.923, 5.569], [4.286, 5.196, 4.871], [9.01, 2.005, 7.615], [3.959, 7.748, 5.38], [4.459, 2.742, 4.037], [8.714, 2.75, 10.05]], "Si": [[7.131, 8.664, 5.424], [9.128, 10.71, 2.909], [3.493, 10.387, 10.514], [9.193, 8.577, 9.885], [0.994, 3.096, 2.201], [8.481, 6.268, 0.487], [3.447, 1.591, 4.57], [6.472, 9.262, 2.554], [1.023, 2.455, 6.111], [3.877, 3.251, 1.174], [4.329, 0.524, 2.02], [3.812, 3.822, 9.366], [4.737, 7.68, 6.806], [7.957, 4.439, 2.874], [8.354, 3.142, 8.582], [1.076, 8.735, 9.519], [3.867, 6.151, 1.42], [0.883, 6.762, 5.478], [5.322, 3.977, 4.607], [3.609, 6.572, 4.327], [5.552, 8.12, 10.959], [10.061, 9.252, 5.229], [10.456, 4.238, 4.596], [5.66, 2.55, 7.447], [1.498, 5.083, 7.715], [9.754, 5.762, 9.043]], "Y": [[0.689, 10.899, 0.917], [9.644, 2.204, 0.747], [8.121, 0.889, 5.904], [1.127, 5.322, 10.798], [6.387, 5.813, 8.758], [10.486, 0.239, 8.447], [6.29, 10.023, 8.376], [2.84, 10.782, 7.294]]}}, "run_times": ["melt and quench on the learned potential PET-MAD-S 1.6 (with VASP's single points, to correct its pressure), 6 runs (98 to 103 atoms): 5,179 to 6,563 s each on 4 vCPUs (AMD EPYC).", "r²SCAN+rVV10 relaxation in VASP, 6 runs (98 to 103 atoms): 454 to 1,474 s each on 16 vCPUs (AMD EPYC, Intel Xeon).", "r²SCAN response to a field in VASP, 4 runs (98 to 103 atoms): 1,644 to 3,008 s each on 16 vCPUs (AMD EPYC, Intel Xeon).", "r²SCAN+rVV10 force constants in VASP, 4 runs (98 to 103 atoms): 457 to 1,155 s each on 16 vCPUs (AMD EPYC, Intel Xeon).", "r²SCAN+rVV10 elastic constants in VASP, 6 runs (98 to 103 atoms): 714 to 1,107 s each on 16 vCPUs (AMD EPYC, Intel Xeon).", "HSE06 levels in VASP, 4 runs (98 to 103 atoms): 197 to 326 s each on 16 vCPUs (AMD EPYC).", "r²SCAN optical spectrum in VASP, 4 runs (98 to 103 atoms): 409 to 1,090 s each on 16 vCPUs (AMD EPYC, Intel Xeon).", "r²SCAN response to a field in VASP (again, by damped steps, as the Born charges had missed their sum rule) (98 atoms): 3,013 s on 16 vCPUs (AMD EPYC)."]}